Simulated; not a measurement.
{"formula": "La3Ru", "space_group": "Cmcm", "property": "Mössbauer parameters", "of": {"nucleus": "99Ru"}, "method": {"name": "r²SCAN", "program": "dft", "known_error": "In our tests its isomer shifts missed 11 measured ones by 0.06 mm/s on average, of a range of 1.9."}, "notes": ["The parameters are for atoms at rest. Velocities are for the γ ray of 89.4 keV. The coupling is eQVzz, for the excited level's tabulated quadrupole moment Q of +231 mb (Stone, IAEA, INDC(NDS)-0833, 2021).", "The isomer shift is against Ru metal, from the density at the nucleus by a straight line that is fitted to the measured shifts of 11 sites. Four of those are complex ions, which we calculated in salts of our own choice. We haven't compared this nucleus's calculated couplings with measured ones."], "caution": "The crystal's structure or ground state is in some doubt; see the notes after the results.", "structure": {"cell": {"a": 4.004, "b": 12.7, "c": 9.952}, "sites": [["La", "4c", 0, 0.0904, 0.25], ["La", "8f", 0, 0.3542, 0.0776], ["Ru", "4c", 0, 0.7369, 0.25]], "relaxed_in": "r²SCAN", "starting_structure": "a calculated one from the Alexandria database"}, "values": {"sites": {"Ru": {"isomer_shift_mm_per_s": 0.17, "quadrupole_coupling_mm_per_s": -0.78, "Vzz_1e21_V_per_m2": -10.1, "asymmetry": 0.14, "Vzz_axis": "along c"}}}, "ground_state": {"method": "r²SCAN", "program": "dft", "energy_above_hull_meV_per_atom": 65, "magnetic_order": "none"}, "notes_on_the_results": {"notes": ["By Löwdin's projections, Ru's d orbitals hold 7.48 electrons, and dxy + dx²−y² − (dxz + dyz)/2 − dz² is +0.06, with z along the axis of Vzz. These counts move charge from anions to cations, so they compare only between sites with like neighbours, and to about 0.03 electron. A positive imbalance makes Vzz more positive, but uneven p orbitals, which aren't counted, often outweigh it.", "The remaining notes are on the crystal's structure and ground state.", "Another structure of this formula, one from the Materials Project in space group Pnma, lies 39 meV per atom below the crystal."]}, "run_times": {"this_property": ["r²SCAN single point with electric field gradients, 2 runs (8 atoms): 14 s (1,680 k-points) and 18 s (800 k-points) on 16 vCPUs.", "r²SCAN single point (8 atoms, 384 k-points): 45 s on 4 vCPUs (Intel Xeon).", "Together these used 12 vCPU-minutes."]}}